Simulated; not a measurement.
{"formula": "Na6Si3OS8", "space_group": "P2_1/c", "property": "relaxed structure and ground state", "method": {"name": "BEEF-vdW", "program": "VASP 6.6.1", "in_general": "The crystal is relaxed with density functional theory in VASP, a plane-wave PAW code, using BEEF-vdW, a nonlocal van der Waals functional that was trained on molecules, solids and surfaces, with spin. DFT starts from a learned potential's guess (PET-MAD or PET-OMat) where that lies near the starting structure, and from the starting structure too where the guess goes far. A few collinear magnetic orders are tried wherever a moment survives, and the relaxation keeps the starting symmetry unless such an order lowers it. All this is at 0 K, for perfectly ordered crystals, without zero-point energy, spin–orbit coupling or a Hubbard U. VASP gives the energies, forces and stresses, and our own optimiser moves the atoms and the cell, with the stress corrected for the finite cutoff."}, "values": {"volume_Å3_per_atom": 22.64, "density_g_per_cm3": 2.02, "formation_energy_eV_per_atom": -1.241, "band_gap_eV": 3.49, "least_direct_gap_eV": 3.56, "magnetic_order": "none"}, "structure": {"cell": {"a": 6.873, "b": 14.434, "c": 17.622, "beta": 111.17}, "sites": [["Na", "4e", 0.0071, 0.0754, 0.0853], ["Na", "4e", 0.0755, 0.652, 0.863], ["Na", "4e", 0.0901, 0.1858, 0.3181], ["Na", "4e", 0.2656, 0.063, 0.5245], ["Na", "4e", 0.352, 0.499, 0.2918], ["Na", "4e", 0.458, 0.1766, 0.9867], ["Si", "4e", 0.1868, 0.6467, 0.6496], ["Si", "4e", 0.3015, 0.6424, 0.1229], ["Si", "4e", 0.4939, 0.232, 0.1785], ["O", "4e", 0.1836, 0.7412, 0.1274], ["S", "4e", 0.0877, 0.5378, 0.1244], ["S", "4e", 0.1065, 0.1184, 0.8448], ["S", "4e", 0.217, 0.2474, 0.0783], ["S", "4e", 0.2493, 0.6739, 0.343], ["S", "4e", 0.2866, 0.5621, 0.5742], ["S", "4e", 0.4184, 0.1417, 0.2644], ["S", "4e", 0.4101, 0.6334, 0.0269], ["S", "4e", 0.4231, 0.6293, 0.7731]], "relaxed_in": "BEEF-vdW", "starting_structure": "a measured one from the Crystallography Open Database", "before_relaxation": {"space_group": "P2_1/c", "cell": {"a": 6.801, "b": 14.341, "c": 17.514, "beta": 112.29}, "sites": [["Na", "4e", 0.0116, 0.0765, 0.0881], ["Na", "4e", 0.0699, 0.6512, 0.8616], ["Na", "4e", 0.1075, 0.186, 0.327], ["Na", "4e", 0.2742, 0.0625, 0.5278], ["Na", "4e", 0.3455, 0.5009, 0.2918], ["Na", "4e", 0.4573, 0.1704, 0.9873], ["Si", "4e", 0.1939, 0.6462, 0.6509], ["Si", "4e", 0.3045, 0.6436, 0.1243], ["Si", "4e", 0.4916, 0.2331, 0.1772], ["O", "4e", 0.186, 0.7423, 0.1277], ["S", "4e", 0.0889, 0.539, 0.1229], ["S", "4e", 0.0972, 0.1156, 0.8424], ["S", "4e", 0.2138, 0.2475, 0.0738], ["S", "4e", 0.2456, 0.6774, 0.3407], ["S", "4e", 0.2883, 0.5613, 0.5746], ["S", "4e", 0.4139, 0.1415, 0.2609], ["S", "4e", 0.4199, 0.6358, 0.0308], ["S", "4e", 0.4365, 0.6293, 0.7738]]}}, "measured": ["The calculation began from the structure of COD 7044187 (Wu et al., Dalton Trans., 2017, doi:10.1039/C7DT03125D)."], "notes_on_the_results": {"notes": ["Relaxed Na₆Si₃OS₈: space group P2_1/c, 72 atoms in the primitive cell, 22.64 Å³ per atom, 2.02 g/cm³", "Neighbours: Na1 has 6 S (4 at 2.81 to 2.90 and 2 at 3.26 to 3.53 Å) and 1 Si at 3.47 Å [NaS₆ octahedron, uneven bonds, angles 64 to 104°]. Na2 has 6 S at 2.86 to 3.45 Å. Na3 has 1 O at 2.53 Å and 4 S (2 at 2.82, 1 at 2.86 and 1 at 2.96 Å). Na4 has 6 S (5 at 2.88 to 3.00 and 1 at 3.57 Å) and 1 Si at 3.40 Å. Na5 has 6 S at 2.78 to 2.97 Å [NaS₆ octahedron, angles 73 to 104°]. Na6 has 5 S at 2.88 to 2.95 Å [distorted NaS₅ square pyramid]. Si1 and Si2 have 1 O at 1.66 Å and 3 S at 2.08 to 2.21 Å [SiOS₃ tetrahedron, angles 104 to 117°]. Si3 has 4 S at 2.09 to 2.20 Å [SiS₄ tetrahedron, angles 105 to 117°]. O has 2 Si at 1.66 Å (152° apart) and 1 Na at 2.53 Å. S1 and S4 have 1 Si at 2.11 Å and 5 Na at 2.82 to 3.00 Å. S2 has 1 Si at 2.09 Å and 5 Na (3 at 2.78 to 2.90 and 2 at 3.26 to 3.45 Å). S3, S5 and S7 have 1 Si at 2.08 to 2.09 Å and 4 Na at 2.81 to 3.00 Å. S6 has 2 Si at 2.20 and 2.21 Å (106° apart) and 3 Na (1 at 2.82, 1 at 2.97 and 1 at 3.53 Å). S8 has 2 Si at 2.17 and 2.21 Å (106° apart) and 3 Na (1 at 2.90, 1 at 3.33 and 1 at 3.57 Å). The shortest Si–Si distance is 3.22 Å, Na–Si 3.25 Å and Na–Na 3.68 Å.", "Formation energy: −1.241 eV per atom, from bcc Na (space group Im-3m), Si (space group Fd-3m), O₂ molecules and orthorhombic S₈ (space group Fddd).", "Magnetism: no moments survive from a start with parallel spins.", "Band gap (BEEF-vdW): 3.49 eV, indirect, from the zone-boundary point k = (0.5, 0, 0) to Γ. The least direct gap is 3.56 eV, at Γ. Here k is in the reciprocal axes of the conventional cell."]}, "run_times": {"this_calculation": ["The learned potential PET-MAD, first guess at the structure, which DFT may not use (72 atoms): 26 s on 4 vCPUs (AMD EPYC).", "VASP, BEEF-vdW single point, 2 runs (72 atoms): 5.9 min (4 k-points, spin-polarised, light settings) and 10 min (12 k-points) on 32 vCPUs (Intel Xeon).", "The learned potential PET-OMat, finite-difference Hessian to precondition DFT's relaxation (72 atoms): 32 s on 4 vCPUs (AMD EPYC).", "VASP, BEEF-vdW relaxation (72 atoms, 4 k-points, 8 steps): 27 min on 32 vCPUs (Intel Xeon).", "VASP, BEEF-vdW single point with band energies (72 atoms, 8 k-points, bands at 67 k-points): 44 min on 32 vCPUs (Intel Xeon).", "Together these used 47 vCPU-hours."]}}